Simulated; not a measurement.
{"formula": "Ca4Mg4Fe3H22", "space_group": "P-43m", "property": "dielectric response", "method": {"name": "r²SCAN perturbation theory, at 0 K", "program": "dft", "known_error": "In our tests against measurements, in r²SCAN, electronic permittivities under 5, in transition metals' compounds, were typically 10% off (4 crystals), and static ones under 20 were 4% off (85, mostly measured at room temperature)."}, "notes": ["The indices and the reflectance, at normal incidence, hold well below the gap and above the vibrations, and the polarisability is by Clausius and Mossotti's relation.", "Tensors have x along a and y in the plane of a and b, and a Born tensor is that of the atom at its site's listed position, with a row for each direction of the field. An element's sites are numbered in the structure's order.", "The listed frequencies are harmonic, at Γ and transverse, with each degenerate set given once. Stability away from Γ wasn't calculated.", "The static permittivity is for a cell that keeps its shape, so it leaves out any part from a piezoelectric strain.", "The remaining notes are on the crystal's structure and ground state.", "The gap in r²SCAN is typically 20 to 30% too narrow, by our tests."], "caution": "Some of these results are doubtful; see the notes after them.", "structure": {"cell": {"a": 6.635}, "sites": [["Ca", "4e", 0.2075, 0.2075, 0.2075], ["Mg", "4e", 0.711, 0.711, 0.711], ["Fe", "3c", 0, 0.5, 0.5], ["H", "4e", 0.8712, 0.8712, 0.8712], ["H", "6g", 0.2363, 0.5, 0.5], ["H", "12h", 0.263, 0.5, 0]], "relaxed_in": "r²SCAN", "starting_structure": "a calculated one from the Materials Project"}, "values": {"static_permittivity": 14.5, "electronic_permittivity": 4.35, "ionic_permittivity": 10.1, "refractive_index": 2.09, "principal_refractive_indices": [2.086, 2.086, 2.086], "birefringence": 0.0, "reflectance_below_the_gap": 0.124, "electronic_polarisability_Å3_per_formula_unit": 36.8, "static_permittivity_tensor": [[14.5, 0, 0], [0, 14.5, 0], [0, 0, 14.5]], "electronic_permittivity_tensor": [[4.35, 0, 0], [0, 4.35, 0], [0, 0, 4.35]], "born_charges_e": [{"site": "Ca", "mean": 2.19, "tensor": [[2.19, -0.02, -0.02], [-0.02, 2.19, -0.02], [-0.02, -0.02, 2.19]]}, {"site": "Mg", "mean": 1.93, "tensor": [[1.93, -0.26, -0.26], [-0.26, 1.93, -0.26], [-0.26, -0.26, 1.93]]}, {"site": "Fe", "mean": -2.32, "tensor": [[-2.44, 0, 0], [0, -2.26, 0], [0, 0, -2.26]]}, {"site": "H1", "mean": -0.93, "tensor": [[-0.93, 0.02, 0.02], [0.02, -0.93, 0.02], [0.02, 0.02, -0.93]]}, {"site": "H2", "mean": -0.3, "tensor": [[-0.83, 0, 0], [0, -0.03, 0], [0, 0, -0.03]]}, {"site": "H3", "mean": -0.33, "tensor": [[-0.82, 0, 0], [0, -0.09, 0.05], [0, 0.07, -0.08]]}], "infrared_active_frequencies_cm-1": [154, 187, 210, 231, 300, 488, 774, 825, 892, 968, 1036, 1208, 1307, 1704, 1741], "permittivity_that_each_adds": [3.53, 5.0, 0.31, 0.33, 0.0, 0.05, 0.07, 0.01, 0.48, 0.01, 0.04, 0.0, 0.09, 0.12, 0.07], "other_optical_frequencies_cm-1": [36, 138, 162, 193, 212, 308, 332, 340, 509, 743, 799, 863, 927, 948, 1181, 1402, 1697, 1773, 1774, 1810, 1833, 1848, 1894], "highest_polar_longitudinal_frequency_cm-1": 1768}, "ground_state": {"method": "r²SCAN", "program": "dft", "energy_above_hull_meV_per_atom": 0, "magnetic_order": "none"}, "notes_on_the_results": {"notes": ["Of the 10.1 that the ions add to the mean permittivity, 5.00 comes from the vibration at 187 cm⁻¹ (kinetic energy 47% Ca and 39% Fe) and 3.53 from that at 154 cm⁻¹ (67% Ca, 19% Mg and 12% Fe). The polar vibrations' mean frequency, weighted by what each adds and taken over inverse squares, is 182 cm⁻¹.", "The lowest optical vibration's kinetic energy is 49% Fe and 46% H, and the highest one's 100% H.", "The lowest vibration at Γ, at 36 cm⁻¹, is too near zero to tell whether the crystal would distort."]}, "run_times": {"this_property": ["r²SCAN DFPT Γ-point phonons, permittivity and Born charges with their ground state (33 atoms, 54 k-points, further k-points of its own for the field's response): 90 s on 16 vCPUs (AMD EPYC)."]}}